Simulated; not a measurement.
{"formula": "Y2MgSe4", "space_group": "Fd-3m", "property": "pair of antisites", "of": {"defect": "Mg and Y on each other's sites", "charge": 0}, "method": {"name": "r²SCAN+rVV10 supercell, relaxed in a fixed cell", "program": "dft", "known_error": "It wasn't checked against measurement; in our tests larger cells changed it by up to 0.52 eV, and may change it by more where the two atoms aren't neighbours or leave their sites."}, "notes": ["Two nearby atoms of unlike elements, from among Mg and Y, were exchanged in a supercell of 70 atoms that repeats every 11.6 Å, and all atoms were relaxed in the fixed cell.", "Only the neutral defect was calculated, though in a crystal with a gap a charged one may cost less.", "The remaining notes are on the crystal's structure and ground state.", "The gap in r²SCAN+rVV10 is typically 20 to 30% too narrow, by our tests."], "structure": {"origin_choice": 2, "cell": {"a": 11.588}, "sites": [["Y", "16c", 0, 0, 0], ["Mg", "8b", 0.375, 0.375, 0.375], ["Se", "32e", 0.2459, 0.2459, 0.2459]], "relaxed_in": "r²SCAN+rVV10", "starting_structure": "a calculated one from the Materials Project"}, "values": {"energy_to_exchange_two_nearby_atoms_eV": 1.12}, "ground_state": {"method": "r²SCAN+rVV10", "program": "dft", "energy_above_hull_meV_per_atom": 7, "magnetic_order": "none"}, "notes_on_the_results": {"notes": ["The pair is Mg–Y (4.80 Å), whose exchange takes 1.12 eV.", "The mean distance to the atoms that were nearest to each site goes from 2.59 to 2.70 Å with Y on Mg's site (4 Se) and from 2.85 to 2.76 Å with Mg on Y's site (6 Se).", "The crystal's gap in r²SCAN+rVV10 is 1.77 eV, and the swap leaves no level deep in it, and no free electrons or holes.", "A learned potential (PET-OMat) gave DFT its first guess, and found no other low minimum by pushing the atoms around this pair, leaving aside any in which it goes back."]}, "run_times": {"this_property": ["The learned potential PET-OMat, relaxations of a supercell with an antisite pair (70 atoms, 1 defect position): 44 s on 16 vCPUs (AMD EPYC).", "r²SCAN+rVV10 relaxation in a fixed cell, 2 runs (70 atoms, 3 k-points, 5 steps): 25 to 46 s each on 16 vCPUs (AMD EPYC).", "r²SCAN+rVV10 single point, 3 runs (70 atoms): from 34 s (3 k-points, spin-polarised) to 1.7 min (3×3×3 k-mesh) on 16 vCPUs (AMD EPYC), summing to 3.0 min.", "r²SCAN+rVV10 single point, 2 runs (14 atoms): 6 s (15 k-points) and 17 s (135 k-points) on 4 vCPUs (AMD EPYC).", "Together these used 80 vCPU-minutes.", "Its runs, timed or not, include those on the perfect crystal."]}}